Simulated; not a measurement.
{"step": "Rh(MeCp)* + O* → Rh* + cyclo[C(CH3)(O)CHCHCHCH]*", "abbreviations": {"MeCp": "methylcyclopentadienyl, C6H7"}, "face": "Rh(111)", "about": "Part of a network of reactions for the thermal atomic layer deposition of Rh on itself. The slab was cut from the crystal at rev-vdW-DF2's lattice (a = 3.811 Å), and is 6.6 Å thick, with its lowest 50% of atoms held. In rev-vdW-DF2's tests of this slab with Cl, CO and an adatom, a finer k-mesh than the energies' moved an energy of adsorption by up to 0.01 eV (0.6%), a wider cell (where the site was the same) by 0.04 eV (2.1%), and more held layers by 0.06 eV (3.0%), where the percentages are of those energies' mean size. The clean slab has no moment in rev-vdW-DF2, but r²SCAN+rVV10 has a magnetic state that is 3 meV an atom lower, which isn't used.", "method": "Plane-wave PAW DFT in our DFT code. rev-vdW-DF2 made the structures and vibrations, from starts that learned potentials proposed, and r²SCAN+rVV10, optB88-vdW and RPBE are single points on those structures. optB88-vdW is close kin to rev-vdW-DF2, so their agreement shows little, and RPBE has no dispersion, so it binds large fragments too weakly. A star marks what is adsorbed. Each fragment is alone in its cell on a clean face, where a film that grows is crowded and rough. Energies are electronic, with no zero-point energy unless they say so. The slab is Rh64, with its lowest 32 atoms held, in a cell of 1.01 nm² by 25 Å, with a dipole correction. Its k-mesh is 2×2 shifted for structures and 3×3 shifted for energies, which are extrapolated from a Gaussian smearing of 0.2 eV. Each energy had a search for lower electronic states. rev-vdW-DF2's also tested for a magnet, and the other methods have spin only where it found one. Wavenumbers are with the slab held still, so by the reduced mass the stretch of a bond to one of its atoms is too low, by up to about half where that atom is much the lighter. Reactants and products are each at their lowest found, and apart, from runs that aren't among those timed here. Atoms count as bonded within 1.22 times the sum of their covalent radii plus 0.1 Å, and hollows of different stacking aren't told apart.", "search": "The learned potential PET-MAD began 64 scans, and refined the lowest. Another learned potential climbed from 32 copies of the lowest tops. DFT tried 1 of the lowest paths, and a lower one may exist. Moves between sites and conformers are taken to be faster than the step. One calculator jumped between all these structures, which is the likely cause of any warning on its trajectory's energy.", "known_errors": ["Against 15 barriers of small molecules on Ru, Rh, Ir and NiAl, derived from measurements (three are those of functionals that match molecular beams, one of them RPBE), the mean absolute error was 0.41 eV (46% of the mean size) in rev-vdW-DF2, 0.50 (55%) in r²SCAN+rVV10, 0.35 (39%) in optB88-vdW and 0.16 (18%) in RPBE. On average rev-vdW-DF2 put the 7 from the gas 0.56 eV (77%) too low, the 5 splittings on the surface 0.29 eV (31%) too low and the 3 recombinations 0.28 eV (22%) too high. In rev-vdW-DF2, 29 differences between them of over 0.2 eV (0.87 on average) were 58% off, and 86% had the right sign. So rev-vdW-DF2 missed our pass mark (0.2 eV and 25%, with differences under 50% off and 85% right in sign). RPBE met it. Trends between faces are barely tested. No measured case had a halogen, a precursor or a large ligand, or was on Mo or a silicide.", "In all 26 whole reactions that were checked against tabulated enthalpies (of metal halides, carbonyls and RuO₄), all four methods put the way from the gaseous precursor to the film too far uphill, by a mean 1.6 to 1.9 eV a molecule (47% to 57% of the mean size). Their spread doesn't show this error, and how it's shared among the steps is unknown.", "A random 162 steps were searched again on PET-MAD alone, about three times as hard and from another seed. In rev-vdW-DF2 its top was over 0.1 eV lower (about 14% of a typical barrier) in 24, and that much higher in 11. Only 10 of the lower ones were converged saddles that lead to the products, and those were at most 0.5 eV lower.", "As a test of the program alone, VASP made r²SCAN+rVV10 single points on the same structures for 1099 steps of smaller fragments without spin. Its barriers differed from our DFT code's by a mean 0.004 eV (0.6% of their mean size), and by at most 0.03."], "outcome": "The top is a saddle that was converged on DFT's forces, with a negative curvature along its mode. DFT relaxations from its two sides gave the structures before and after it. Those could stop at 0.05 eV/Å, so either may be a shelf and no true minimum. It's the highest point of a path of several stages, not all of which DFT followed.", "top_above_the_reactants_eV": {"r²SCAN+rVV10": 2.19, "optB88-vdW": 2.12, "RPBE": 2.66}, "reaction_energy_eV": {"rev-vdW-DF2": 1.11, "r²SCAN+rVV10": 1.16, "optB88-vdW": 1.16, "RPBE": 1.67, "range": "0.56 eV, 44% of their mean size (0.05 eV without RPBE)", "signs": "agree"}, "rates": {"about": "By transition-state theory, at kT/h over the highest in free energy of the top and the two sides, with no tunnelling, diffusion or count of equivalent paths. Where two fragments meet, a constant is per site, and is to be multiplied by both coverages. The adsorbate's atoms vibrate harmonically on a rigid slab, with imaginary modes and those under 50 cm⁻¹ raised to that, which understates the entropy of what is loosely bound.", "°C": [200, 300, 400], "forward": {"rev-vdW-DF2_zero_point_change_to_the_top_eV": -0.13, "rev-vdW-DF2_prefactor_over_the_top_at_300_°C_per_s": "1.3e+12", "log10_rate_constant_per_s": {"rev-vdW-DF2": [-8.5, -4.8, -2.3], "r²SCAN+rVV10": [-9.8, -5.9, -3.2], "optB88-vdW": [-9.1, -5.3, -2.7], "RPBE": [-14.9, -10.1, -6.8], "range": [6.4, 5.3, 4.5], "range_without_RPBE": [1.3, 1.1, 0.9]}}, "backward": {"rev-vdW-DF2_zero_point_change_to_the_top_eV": -0.11, "rev-vdW-DF2_prefactor_over_the_top_at_300_°C_per_s": "2.5e+13", "log10_rate_constant_per_s": {"rev-vdW-DF2": [4.3, 6.0, 7.2], "r²SCAN+rVV10": [3.6, 5.4, 6.6], "optB88-vdW": [4.3, 6.0, 7.1], "RPBE": [3.9, 5.7, 6.9], "range": [0.7, 0.6, 0.6], "range_without_RPBE": [0.7, 0.6, 0.6]}}}, "in_rev-vdW-DF2": {"apart": {"Rh(MeCp)*": "Rh to 3 Rh", "O*": "O to 3 Rh", "Rh*": "Rh to 3 Rh", "cyclo[C(CH3)(O)CHCHCHCH]*": "O to 1 Rh; C to 1 Rh (×4)"}, "along_the_path": {"before": {"eV_against_the_top_on_the_structures_mesh": -1.05, "parting_Rh1–C9_Å": 2.23, "forming_C6–O15_Å": 3.22, "bonded": "Rh to 3 Rh; C to 2 Rh; C to 1 Rh; O to 2 Rh"}, "top": {"eV_against_the_top_on_the_structures_mesh": 0.0, "parting_Rh1–C9_Å": 2.16, "forming_C6–O15_Å": 2.1, "bonded": "Rh to 3 Rh; C to 2 Rh; H to 1 Rh; C to 1 Rh; O to 1 Rh"}, "after": {"eV_against_the_top_on_the_structures_mesh": -0.61, "parting_Rh1–C9_Å": 2.19, "forming_C6–O15_Å": 1.47, "bonded": "Rh to 3 Rh; C to 2 Rh; H to 1 Rh; C to 1 Rh; O to 1 Rh"}}, "at_the_top": {"bonds_to_the_slab_Å": {"Rh1–Rh(s)": [2.49, 2.54, 2.99], "C11–Rh(s)": [2.29, 2.29], "H12–Rh(s)": [1.96], "C13–Rh(s)": [2.16], "O15–Rh(s)": [1.91]}, "own_bonds_Å": {"C2–C6": 1.48, "Rh1–C7": 2.17, "C6–C7": 1.46, "Rh1–C9": 2.16, "C7–C9": 1.44, "C9–C11": 1.49, "C11–H12": 1.14, "C6–C13": 1.46, "C11–C13": 1.49, "Rh1–O15": 2.01}, "bader_charge_e": -0.35, "bader_charges_e": {"Rh1": 0.38, "C2": 0.04, "C6": 0.09, "C7": -0.09, "C9": -0.07, "C11": -0.17, "C13": -0.11, "O15": -0.72}, "work_function_eV": {"clean": 5.43, "with_it": 4.28}, "d_band_centre_of_the_bonded_atoms_when_clean_eV": -1.77, "largest_move_of_a_slab_atom_Å": 0.15, "wavenumbers_cm-1": "338i 44 84 102 124 145 150 167 200 237 277 347 358 412 472 508 540 605 686 746 748 819 854 892 913 954 977 1000 1065 1148 1164 1215 1251 1316 1342 1374 1413 1426 2496 2917 2935 2978 3028 3074 3089", "structure_Å": "Rh1 0.00 0.00 2.09; C2 1.45 3.28 3.81; H3 0.48 3.27 4.32; H4 2.24 3.47 4.56; H5 1.46 4.11 3.09; C6 1.71 1.99 3.12; C7 1.35 0.68 3.65; H8 0.88 0.54 4.63; C9 1.99 -0.33 2.86; H10 2.13 -1.38 3.16; C11 2.92 0.34 1.92; H12 3.97 -0.08 1.98; C13 2.78 1.80 2.14; H14 3.69 2.38 2.37; O15 -0.04 2.01 1.96; Rh(s) 0.11 -2.20 0.06; Rh(s) -1.30 0.08 -0.03; Rh(s) 1.56 0.07 0.09; Rh(s) 4.21 0.09 0.04; Rh(s) 2.81 2.47 0.09; Rh(s) 0.08 2.45 0.11"}}, "run_times": ["a search for a fragment's poses with the learned potential PET-MAD (78 atoms): 486 s on 16 vCPUs (Intel Xeon).", "a search for a step's saddles with the learned potential PET-MAD (79 atoms): 4,603 s on 16 vCPUs (Intel Xeon).", "rev-vdW-DF2 search for a saddle and its ends in our DFT code, with the learned potential PET-MAD choosing the steps (79 atoms): 481 s on 16 vCPUs (AMD EPYC).", "rev-vdW-DF2 relaxation of a slab in our DFT code (64 atoms): 27 s on 16 vCPUs (AMD EPYC).", "rev-vdW-DF2 single point on a slab in our DFT code, with a search for lower electronic states, 3 runs (64 to 79 atoms): 18 to 642 s each on 16 vCPUs (AMD EPYC).", "r²SCAN+rVV10 single point on a slab in our DFT code, with a search for lower electronic states, 2 runs (64 to 79 atoms): 101 to 312 s each on 16 vCPUs (AMD EPYC, Intel Xeon).", "optB88-vdW single point on a slab in our DFT code, with a search for lower electronic states, 2 runs (64 to 79 atoms): 40 to 58 s each on 16 vCPUs (AMD EPYC).", "RPBE single point on a slab in our DFT code, with a search for lower electronic states, 2 runs (64 to 79 atoms): 29 to 59 s each on 16 vCPUs (AMD EPYC).", "searches for saddles and their ends with a learned potential, and not DFT (79 atoms): 16 s on one shared H100.", "rev-vdW-DF2 force constants of an adsorbate by finite differences in our DFT code, 3 runs (79 atoms): 564 to 1,245 s each on 16 vCPUs (AMD EPYC, Intel Xeon)."]}